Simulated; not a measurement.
{"material": "amorphous Zr₇₉B₁₃Si₈", "nominal_atomic_percent": {"B": 13.0, "Si": 8.0, "Zr": 79.0}, "how_its_cells_were_made": "The learned potential PET-MAD-S 1.6 cooled 6 melts of about 100 atoms (starting temperature 3700 to 4200 K) at 100 to 110 K/ps, with its pressure corrected to DFT's, to 45% of their starting temperature, and then to 300 K in a few ps. VASP, in r²SCAN at one k-point, without spin, then relaxed each glass's atoms and volume at 0 K. So fast a quench leaves more disorder than a real glass has, and the composition may really crystallise or unmix.", "cell": "Number 6 of 6. One cell's values scatter about the glass's.", "atoms_in_the_cell": {"B": 14, "Si": 8, "Zr": 81}, "structure": {"method": "A learned potential's quench, relaxed in r²SCAN by VASP.", "cubic_cell_side_angstrom": 12.746, "positions_angstrom": {"B": [[3.49, 3.04, 11.32], [11.35, 11.1, 6.13], [3.96, 5.59, 7.57], [3.97, 4.24, 12.45], [11.1, 7.72, 10.84], [1.28, 1.04, 8.26], [2.18, 5.57, 4.16], [0.85, 6.08, 9.03], [7.94, 2.45, 3.43], [0.07, 3.75, 12.37], [8.0, 2.79, 11.48], [9.28, 11.08, 11.93], [12.06, 10.5, 7.61], [5.55, 9.2, 11.43]], "Si": [[4.6, 3.51, 7.47], [4.2, 9.96, 5.19], [12.24, 1.8, 0.38], [5.27, 12.58, 10.03], [5.33, 6.16, 2.63], [0.75, 8.86, 4.18], [10.2, 5.48, 2.2], [0.97, 10.6, 11.91]], "Zr": [[11.2, 9.54, 0.04], [12.42, 6.14, 0.44], [11.42, 8.67, 6.0], [8.1, 7.39, 2.12], [6.04, 11.4, 12.37], [8.05, 0.14, 4.47], [7.97, 9.08, 11.67], [2.9, 7.24, 9.08], [6.42, 10.06, 9.18], [11.9, 5.5, 7.19], [4.78, 0.0, 4.68], [9.51, 7.19, 9.01], [4.24, 5.11, 5.11], [5.2, 3.34, 2.18], [0.0, 6.31, 3.59], [6.18, 7.27, 10.12], [6.55, 5.4, 7.25], [1.86, 4.86, 11.11], [2.22, 2.59, 0.54], [8.16, 3.57, 1.28], [2.75, 5.35, 1.82], [3.33, 10.41, 0.78], [3.27, 7.92, 3.61], [6.3, 7.94, 4.47], [5.53, 8.36, 0.93], [8.22, 12.37, 9.97], [9.73, 6.4, 4.89], [9.3, 10.88, 7.35], [3.49, 9.87, 10.45], [0.45, 1.11, 3.66], [6.74, 2.57, 9.15], [11.29, 0.04, 8.51], [11.86, 11.11, 3.61], [4.7, 4.73, 9.97], [9.11, 9.84, 4.49], [1.17, 8.74, 1.46], [7.39, 4.94, 4.04], [6.17, 5.44, 0.06], [9.92, 2.35, 9.81], [2.29, 11.2, 3.71], [12.11, 2.48, 7.32], [3.45, 1.79, 9.35], [8.08, 4.86, 10.35], [11.6, 5.19, 10.24], [0.94, 11.39, 9.29], [0.88, 12.36, 1.15], [11.0, 8.27, 2.68], [10.04, 3.36, 4.43], [0.81, 7.95, 11.16], [1.75, 6.72, 6.28], [11.32, 12.49, 11.64], [5.62, 2.13, 12.06], [10.53, 10.07, 9.99], [7.94, 8.16, 6.86], [10.81, 0.56, 5.31], [1.93, 4.16, 8.09], [8.77, 10.77, 1.62], [2.85, 1.73, 6.32], [2.88, 12.71, 11.59], [8.48, 0.68, 12.53], [5.82, 10.58, 2.95], [6.62, 10.64, 6.13], [0.69, 12.3, 6.31], [6.28, 2.68, 5.32], [6.85, 0.65, 2.08], [4.75, 7.98, 7.03], [5.87, 0.5, 7.42], [8.72, 1.41, 7.11], [10.18, 1.12, 2.19], [3.67, 11.6, 7.67], [12.43, 8.14, 8.64], [0.36, 2.1, 10.48], [9.47, 6.65, 12.3], [2.97, 2.69, 3.53], [3.53, 7.15, 12.07], [3.98, 0.31, 1.66], [10.36, 3.57, 12.45], [12.37, 3.64, 2.25], [1.77, 9.55, 6.72], [9.26, 4.34, 7.33], [0.78, 3.86, 5.16]]}}, "density": {"method": "The volume that VASP's r²SCAN gave after the learned potential's quench.", "known_error": "Against 31 measured amorphous metals it was 3% high on average, and its root-mean-square error in a change was 9%.", "g_per_cm3": 6.23}, "resistivity": {"method": "Calculated by the Kubo–Greenwood formula, in r²SCAN without spin, by our plane-wave PAW DFT code, at 500 eV on a shifted 3×3×3 mesh. The formula's delta function is broadened to a half-width of 0.1 eV at 1/e of its height. The conductivity is averaged over the axes. The structure is VASP's relaxed one, with no thermal motion, so the temperature enters only by the Fermi function. Spin–orbit coupling, localisation beyond the cell, and a real sample's impurities, voids and surfaces are left out.", "known_error": "It narrowly missed our bar on 93 measured amorphous metals with under 40% of Mn, Fe and Co. It was about 10% low on average, and the root-mean-square error of the logarithm was 26% (32% among films), against 53% for one constant. By a split made afterwards, the 71 that are based on transition metals give 21% against 28%, with 83% of clearly different pairs in the right order, where our bar is 85%. All ten that measure over 300 µΩ cm came out at 0.4 to 0.7 of that. Only one of the 93 held nitrogen, and none was a boride or phosphide of an early transition metal.", "cautions": ["Some of these results are doubtful; see the notes after them."], "at_300_k_microohm_cm": 185.0, "at_other_broadenings_microohm_cm": {"0.05 eV": 199.0, "0.2 eV": 175.0, "0.4 eV": 165.0}, "notes_on_the_results": {"cautions": ["In this cell, the program found no broadening at which the conductivity is level at 300 K.", "Among the checked alloys that were calculated at 100 to 200 µΩ cm, one constant did as well as this method (22%), so a small difference from another such alloy may not be real."]}}, "density_of_states": {"method": "Our sums over the same levels, in r²SCAN without spin, by our plane-wave PAW DFT code, each broadened by exp(−x²/s²) with s = 0.15 eV, and counting both spins.", "known_error": "It wasn't checked against measurements. A measured Sommerfeld coefficient is larger than the bare one, by the electrons' coupling to vibrations and spins.", "at_the_fermi_level_per_ev_and_atom": 0.87}, "run_times": ["r²SCAN ground state and Kubo–Greenwood sums in our DFT code (103 atoms): 312 s on 16 vCPUs (AMD EPYC)."]}